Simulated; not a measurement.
{"property": "hyperfine couplings of a paramagnetic defect, as ESR and ENDOR would see them", "host": "silicon", "formula": "Si", "defect": "Pd on a site of Si next to an interstitial H", "symbol": "Pd_Si–H_i", "charge": 0, "spin_S": "1/2", "method": "Every coupling is calculated by DFT, and not measured, in the plane-wave PAW program VASP 6.6.1 (a patched build), with the tensors as in Szász, Hornos, Marsman and Gali (Phys. Rev. B 88, 075202). Each is under its method's name: the screened hybrid HSE06; DD-PBE0, an unscreened hybrid with a share of 1/ε∞ = 0.089 of exact exchange (with ε∞ from HSE06 in our DFT code); the meta-GGA r²SCAN; or the GGA PBEsol. With less exact exchange a trapped carrier tends to spread further. The cell has 216 sites, on r²SCAN's lattice from our DFT code, with the Γ point alone, a cutoff of 400 eV and the PAW files H, Pd_sv_GW and Si_GW. The starting structure and the spin came from an earlier search over sites, shapes and spins, in r²SCAN and HSE06 in our DFT code. HSE06 relaxed it at that spin, aiming at forces under 0.05 eV/Å. Each method was then made self-consistent at that one structure and spin, from HSE06's orbitals. To show the one k-point's error, which is probably smaller in the hybrids, PBEsol was also run on a 2×2×2 Monkhorst–Pack mesh. The contact term includes VASP's perturbative term for the core's polarisation at Pd, which VASP finds with a GGA's potential in every method. It leaves out the frozen core's polarisation at Si. No quadrupole coupling is given for Pd, as the field gradient there depends too much on the PAW file or on spin–orbit coupling. The calculation is scalar-relativistic, with no spin–orbit coupling, and so has no g shift and no orbital term. It has no vibrations either. Nuclear spins, moments and abundances are from EasySpin's table, after Stone (IAEA INDC(NDS)-0658 and 0650).", "lab_check": "For transition-metal guests' own nuclei, the method missed its check against 28 measured couplings: HSE06's median error in a coupling's size was 39%, with 8 within 30%. DD-PBE0's was 39%, r²SCAN's 51% and PBEsol's 48%. Even the 16 d³ and d⁵ ions of V to Fe, which have little orbital moment, were all too small in size in HSE06, by 30 to 57%. The 5 d⁷ and d⁸ ions of Co, Ni and Cu, whose orbital term is left out, were all too large, by 15 to 216%. For nuclei other than transition-metal guests' own, the method passed its check against 73 measured couplings of 45 centres: HSE06's median error in a coupling's size was 7%, with 65 within 30%. DD-PBE0's was 7%, r²SCAN's 10% and PBEsol's 19%. HSE06's median error in 16 measured quadrupole couplings' sizes was 8%, and 58 of 71 centres had the point group of their source's model. Signs weren't checked, and many of the measured values were read from abstracts or from others' tables. Another 8 measured centres have no finished calculation.", "known_error": "In tests in HSE06 on a few centres, the largest coupling of the atom with the most spin changed by up to 7% in a cell twice as large (5 centres, in SiC, AlN, Si₃N₄ and HfO₂), by up to 3% with a higher cutoff and finer grids (9 centres), and by under 1% when relaxed further (10). In the first two of those tests, weaker couplings changed by up to 11% and 6%. All of those were at the Γ point. For five more centres in smaller cells of InGaZnO₄, In₂O₃ and ZnO, three of them at a mean-value point, the higher cutoff and finer grids changed none by over 4%. In narrower gaps the spin reaches further, and the errors are larger: for Se⁺ in Si, in PBEsol, 512 sites on a mesh changed the nearest Si's coupling by about 20%, and a weaker one by over a factor of two. Each PAW file was tested on a few small radicals or free ions, against all-electron X2C in PySCF in the same functional, with the coupling's operator by our own code. Each isotope below has VASP's error in a for the worst test with s-like spin, and for the worst with pure p or d spin, whose a comes from polarisation alone, where there was such a test. Those errors are percentages of the all-electron HSE06 value, and a positive one lies on the side away from zero. With p or d spin, much of r²SCAN's and PBEsol's difference from HSE06 in a is this error in the core's treatment, so b and the atoms' spins compare the functionals more fairly. The field gradients weren't tested in that way. Quadrupole couplings of B, Zn, Ga, Ge and In may be somewhat off. Searching 61 defects again, with three times the random moves, found a lower state at 7 of their 183 stable charges (4%).", "definitions": "Couplings are for H = S·A·I, with the state's whole spin S, and include the sign of the isotope's magnetic moment. The isotropic part a is the contact term. The axial part b is half of the dipolar principal value of largest size, so an axial tensor has a + 2b along its axis and a − b across it. At g = 2, 28.0 MHz splits a line by 1 mT. Vzz is the electric field gradient's principal value of largest size, and η is |Vxx − Vyy|/|Vzz|. In the methods other than HSE06, b and Vzz are from the principal values whose axes lie nearest to HSE06's. An atom's spin is the net spin, in electrons, of all the space that is nearer to it than to any other atom, so a vacancy's is shared among its neighbours. The parts by angular momentum are those within its PAW sphere, which misses much of a diffuse orbital and can take in some of a neighbour's. Places are in Å from the defect's middle. They and the axes are in the Cartesian frame of the primitive cell below. A small v is a vacancy.", "notes": ["Spin lies in the d shell of Pd. Except in high-spin d⁵ and octahedral d³, the missing orbital term can change its couplings by up to a factor of three, or even their sign."], "structure_in_HSE06": {"in_words": "One Pd lies on a 4-fold site of Si, with 1 H at 1.66 Å and 4 Si at 2.33 to 2.44 Å. One H lies between the sites, with 1 Pd at 1.66 Å and 1 Si at 1.70 Å. Those two atoms are 1.66 Å apart.", "atoms_as_element_x_y_z_spin": ["Pd -0.18 0.46 -0.67 0.19", "H 0.18 -0.46 0.67 0.02", "Si -1.38 -1.12 0.75 0.08", "Si -1.27 1.77 -2.26 0.04", "Si 1.25 -0.81 -2.11 0.02", "Si 1.42 1.79 0.56 0.24", "Si -0.03 -2.44 2.09 0.00", "Si 1.36 -0.96 3.32 0.00", "Si 2.72 0.43 1.96 0.02", "Si -2.70 0.41 1.98 0.00"]}, "spin_on_all_atoms_by_element": {"HSE06": {"H": 0.02, "Pd": 0.18, "Si": 0.79}, "DD-PBE0": {"H": 0.02, "Pd": 0.17, "Si": 0.8}, "r²SCAN": {"H": 0.02, "Pd": 0.17, "Si": 0.8}, "PBEsol": {"H": 0.02, "Pd": 0.15, "Si": 0.82}, "PBEsol on the mesh": {"H": 0.02, "Pd": 0.16, "Si": 0.82}}, "isotopes": {"¹⁰⁵Pd": {"I": "5/2", "γ/2π_MHz/T": -1.959, "Q_barn": 0.66, "natural_abundance_percent": 22.33, "tests_on_radicals": {"with pure d spin": {"all_electron_a_in_HSE06_MHz": 134, "VASP's_error_percent": {"HSE06": 2, "r²SCAN": 11, "PBEsol": 0}}}}, "¹H": {"I": "1/2", "γ/2π_MHz/T": 42.577, "natural_abundance_percent": 99.9885, "tests_on_radicals": {"with s-like spin": {"all_electron_a_in_HSE06_MHz": 1440, "VASP's_error_percent": {"HSE06": 0, "r²SCAN": 1, "PBEsol": 0}}}}, "²⁹Si": {"I": "1/2", "γ/2π_MHz/T": -8.465, "natural_abundance_percent": 4.6832, "tests_on_radicals": {"with s-like spin": {"all_electron_a_in_HSE06_MHz": -416, "VASP's_error_percent": {"HSE06": 1, "r²SCAN": -5, "PBEsol": 2}}, "with pure p spin": {"all_electron_a_in_HSE06_MHz": -145, "VASP's_error_percent": {"HSE06": 3, "r²SCAN": -15, "PBEsol": 8}}, "VASP's_error_in_b_in_HSE06_percent": -1}}}, "about_the_shells": "No symmetry was imposed on the runs. The approximate point group has those of the crystal's operations that keep the nearby atoms within 0.07 Å (0.2 Å in a flexible network, if its bonds match), and the main spins and their couplings within 15%, in HSE06 or on a mesh if one was run. Spins and tensors are averaged over it, since the supercell and its k-point often have less symmetry than the defect. Where they split like nuclei by more than that, the group found is too low. A shell is the nuclei of one element that lie about as far from the defect's middle and whose principal values match within about 5% of the largest, by symmetry or by chance. Its values are their mean, and its place, neighbours and axis are those of one of them. Only the defect's own atoms, those with the most spin and the most strongly coupled are given, and none that lies nearly as close to the defect's image in the next cell. The values are for one frozen structure, whose spin can be gathered on fewer atoms than ESR finds. A real centre that hops or tunnels between like distortions shows their average, and one on another of the host's sites may differ.", "approximate_point_group": "C1", "shells": [{"nucleus": "¹⁰⁵Pd", "count": 1, "role": "the defect's own", "place_Å": "-0.18 0.46 -0.67", "from_the_nearest_atom_with_the_most_spin_Å": 2.41, "neighbours": "1 H at 1.66 Å and 4 Si at 2.33 to 2.44 Å", "spin_on_each_atom": {"HSE06": 0.185, "DD-PBE0": 0.174, "r²SCAN": 0.174, "PBEsol": 0.155, "PBEsol on the mesh": 0.163}, "spin_in_its_sphere_in_HSE06": {"p": 0.034, "d": 0.057}, "isotropic_a_MHz": {"HSE06": 0.89, "DD-PBE0": 1.57, "r²SCAN": 3.39, "PBEsol": -1.21, "PBEsol on the mesh": -1.55}, "core's_part_of_a_in_HSE06_MHz": 2.95, "axial_b_MHz": {"HSE06": -23.0, "DD-PBE0": -20.7, "r²SCAN": -21.1, "PBEsol": -17.8, "PBEsol on the mesh": -17.5}, "principal_values_in_HSE06_MHz": [-45.1, 28.2, 19.6], "axis_of_b_in_HSE06": "0.69 0.56 0.46"}, {"nucleus": "¹H", "count": 1, "role": "the defect's own", "place_Å": "0.18 -0.46 0.67", "from_the_nearest_atom_with_the_most_spin_Å": 2.57, "neighbours": "1 Pd at 1.66 Å and 1 Si at 1.70 Å", "spin_on_each_atom": {"HSE06": 0.023, "DD-PBE0": 0.023, "r²SCAN": 0.021, "PBEsol": 0.022, "PBEsol on the mesh": 0.022}, "spin_in_its_sphere_in_HSE06": {"s": -0.005, "p": 0.001}, "isotropic_a_MHz": {"HSE06": -19.1, "DD-PBE0": -13.1, "r²SCAN": -17.4, "PBEsol": -7.38, "PBEsol on the mesh": -6.81}, "axial_b_MHz": {"HSE06": -2.94, "DD-PBE0": -2.68, "r²SCAN": -2.81, "PBEsol": -2.31, "PBEsol on the mesh": -2.23}, "principal_values_in_HSE06_MHz": [-25.0, -18.8, -13.6]}, {"nucleus": "²⁹Si", "count": 1, "role": "the one with the most spin in HSE06", "place_Å": "1.42 1.79 0.56", "neighbours": "3 Si at 2.33 to 2.37 Å, 1 Pd at 2.41 Å and 1 H at 2.57 Å", "spin_on_each_atom": {"HSE06": 0.243, "DD-PBE0": 0.216, "r²SCAN": 0.226, "PBEsol": 0.18, "PBEsol on the mesh": 0.182}, "spin_in_its_sphere_in_HSE06": {"s": 0.018, "p": 0.094}, "isotropic_a_MHz": {"HSE06": -153, "DD-PBE0": -127, "r²SCAN": -142, "PBEsol": -103, "PBEsol on the mesh": -115}, "axial_b_MHz": {"HSE06": -30.0, "DD-PBE0": -26.9, "r²SCAN": -27.8, "PBEsol": -22.6, "PBEsol on the mesh": -22.0}, "principal_values_in_HSE06_MHz": [-213, -123, -123], "axis_of_b_in_HSE06": "0.58 0.58 0.57"}, {"nucleus": "²⁹Si", "count": 1, "place_Å": "-1.38 -1.12 0.75", "from_the_nearest_atom_with_the_most_spin_Å": 4.04, "neighbours": "1 H at 1.70 Å, 3 Si at 2.32 to 2.37 Å and 1 Pd at 2.44 Å", "spin_on_each_atom": {"HSE06": 0.083, "DD-PBE0": 0.08, "r²SCAN": 0.085, "PBEsol": 0.074, "PBEsol on the mesh": 0.068}, "spin_in_its_sphere_in_HSE06": {"s": 0.003, "p": 0.033, "d": 0.002}, "isotropic_a_MHz": {"HSE06": -18.3, "DD-PBE0": -17.2, "r²SCAN": -22.8, "PBEsol": -17.3, "PBEsol on the mesh": -18.0}, "axial_b_MHz": {"HSE06": -11.1, "DD-PBE0": -10.5, "r²SCAN": -11.2, "PBEsol": -9.52, "PBEsol on the mesh": -8.56}, "principal_values_in_HSE06_MHz": [-40.5, -7.96, -6.48], "axis_of_b_in_HSE06": "0.69 0.63 -0.36"}, {"nucleus": "²⁹Si", "count": 1, "place_Å": "-2.72 0.44 -3.53", "from_the_nearest_atom_with_the_most_spin_Å": 5.97, "neighbours": "4 Si at 2.34 to 2.36 Å", "spin_on_each_atom": {"HSE06": 0.034, "DD-PBE0": 0.035, "r²SCAN": 0.035, "PBEsol": 0.033, "PBEsol on the mesh": 0.033}, "spin_in_its_sphere_in_HSE06": {"s": 0.003, "p": 0.012, "d": 0.001}, "isotropic_a_MHz": {"HSE06": -23.9, "DD-PBE0": -22.2, "r²SCAN": -26.5, "PBEsol": -20.7, "PBEsol on the mesh": -24.5}, "axial_b_MHz": {"HSE06": -4.25, "DD-PBE0": -4.18, "r²SCAN": -4.27, "PBEsol": -3.85, "PBEsol on the mesh": -3.78}, "principal_values_in_HSE06_MHz": [-32.4, -20.0, -19.2], "axis_of_b_in_HSE06": "0.60 0.59 0.55"}, {"nucleus": "²⁹Si", "count": 1, "place_Å": "-0.02 -2.26 -3.48", "from_the_nearest_atom_with_the_most_spin_Å": 5.89, "neighbours": "4 Si at 2.35 to 2.37 Å", "spin_on_each_atom": {"HSE06": 0.027, "DD-PBE0": 0.026, "r²SCAN": 0.027, "PBEsol": 0.024, "PBEsol on the mesh": 0.028}, "spin_in_its_sphere_in_HSE06": {"s": 0.002, "p": 0.01, "d": 0.001}, "isotropic_a_MHz": {"PBEsol": -14.1, "PBEsol on the mesh": -21.4}, "axial_b_MHz": {"HSE06": -3.59, "DD-PBE0": -3.45, "r²SCAN": -3.51, "PBEsol": -3.13, "PBEsol on the mesh": -3.26}, "principal_values_in_HSE06_MHz": [-27.3, -16.8, -16.2], "axis_of_b_in_HSE06": "0.61 0.58 0.54"}, {"nucleus": "²⁹Si", "count": 1, "place_Å": "4.11 4.52 0.59", "from_the_nearest_atom_with_the_most_spin_Å": 3.83, "neighbours": "4 Si at 2.35 to 2.36 Å", "spin_on_each_atom": {"HSE06": 0.028, "DD-PBE0": 0.028, "r²SCAN": 0.029, "PBEsol": 0.027, "PBEsol on the mesh": 0.028}, "spin_in_its_sphere_in_HSE06": {"s": 0.002, "p": 0.011, "d": 0.001}, "isotropic_a_MHz": {"HSE06": -19.6, "DD-PBE0": -18.2, "r²SCAN": -22.4, "PBEsol": -17.5, "PBEsol on the mesh": -22.7}, "axial_b_MHz": {"HSE06": -3.82, "DD-PBE0": -3.83, "r²SCAN": -3.93, "PBEsol": -3.72, "PBEsol on the mesh": -3.29}, "principal_values_in_HSE06_MHz": [-27.3, -16.1, -15.6], "axis_of_b_in_HSE06": "0.60 0.60 0.53"}, {"nucleus": "²⁹Si", "count": 1, "place_Å": "4.09 1.78 3.33", "from_the_nearest_atom_with_the_most_spin_Å": 3.85, "neighbours": "4 Si at 2.35 to 2.36 Å", "spin_on_each_atom": {"HSE06": 0.026, "DD-PBE0": 0.027, "r²SCAN": 0.028, "PBEsol": 0.026, "PBEsol on the mesh": 0.026}, "spin_in_its_sphere_in_HSE06": {"s": 0.002, "p": 0.011, "d": 0.001}, "isotropic_a_MHz": {"HSE06": -19.9, "DD-PBE0": -18.9, "r²SCAN": -22.6, "PBEsol": -19.4, "PBEsol on the mesh": -21.9}, "axial_b_MHz": {"HSE06": -3.64, "DD-PBE0": -3.67, "r²SCAN": -3.76, "PBEsol": -3.58, "PBEsol on the mesh": -3.16}, "principal_values_in_HSE06_MHz": [-27.2, -16.5, -16.1], "axis_of_b_in_HSE06": "0.59 0.55 0.59"}], "agreement_between_methods": {"about": "Each is against HSE06. The overlap is 1 − Σ|s − s′|/Σ(|s| + |s′|) over all atoms, and is 1 where their spins are the same. The counts and the mean are over the shells above that have a principal value of 5 MHz or more in HSE06, and the mean is of the changes' sizes, in the principal value whose axis lies nearest to that of HSE06's largest.", "DD-PBE0": {"overlap_of_the_atoms'_spins": 0.96, "shells_with_the_same_sign_of_a": "8 of 8", "same_strongest_shell": true, "mean_change_in_the_largest_principal_value_percent": 10}, "r²SCAN": {"overlap_of_the_atoms'_spins": 0.95, "shells_with_the_same_sign_of_a": "8 of 8", "same_strongest_shell": true, "mean_change_in_the_largest_principal_value_percent": 9}, "PBEsol": {"overlap_of_the_atoms'_spins": 0.89, "shells_with_the_same_sign_of_a": "7 of 8", "same_strongest_shell": true, "mean_change_in_the_largest_principal_value_percent": 20}}, "host_crystal": {"space_group": "Fd-3m", "primitive_cell_Å": ["0.0000 2.7221 -2.7221", "-2.7221 -2.7221 0.0000", "0.0000 2.7221 2.7221"], "supercell_matrix": [[-3, -6, -3], [-3, 0, 3], [-3, 0, -3]], "nearest_image_Å": 16.3}, "run_times": ["a rough start in PBEsol or PBEsol+U, an HSE06 relaxation, and the couplings in HSE06 and then in the three other methods, and in PBEsol on a mesh, in VASP (217 atoms): 7,668 s on 32 vCPUs (AMD EPYC)."]}